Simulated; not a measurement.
{"subject": "InSb with Cd on 6.25% of the In sites (9.0×10²⁰ cm⁻³)", "series": ["Dopants on 6.25% of the In sites of InSb (9.0×10²⁰ cm⁻³)", "Cd on In in InSb"], "host": {"name": "InSb", "space_group": "F-43m", "conventional_vectors_ang": {"a": [6.521, 0.0, 0.0], "b": [0.0, 6.521, 0.0], "c": [0.0, 0.0, 6.521]}, "about": "Its lattice was relaxed beforehand in our DFT code, with r²SCAN+rVV10.", "conduction_edge_at": "Γ", "valence_edge_at": "Γ"}, "cell": {"about": "One neutral dopant in a periodic cell with the undoped lattice, so the dopants form an ordered array, all of them substitutional, with no pairs, clusters or compensating defects. It doesn't show whether so much can be dissolved, or how much of it would be active in a real sample. In particular, one neutral dopant can't form a negative DX centre by taking another's electron.", "formula": "In15Sb16Cd", "nearest_dopants_apart_ang": 11.3, "vectors_ang": [[-6.521, 6.521, 6.521], [6.521, -6.521, 6.521], [6.521, 6.521, -6.521]]}, "structure": {"method": "r²SCAN in VASP 6.6.1 (our patched build), on a k-mesh of 3×3×3, through Γ, with our own optimiser. PBEsol first relaxed 6 starts with no symmetry in a cell of 64 atoms: the dopant on its site, with its neighbours moved out or in, with a bond broken in either of two ways, and shaken. r²SCAN then relaxed the lowest few there, each with the symmetry that it nearly had, and the best once more with no symmetry and a bond stretched. The lowest, and up to three others that might be lower at this concentration, were then relaxed in this cell. A form with less symmetry is taken only if it's lower by about 0.03 eV. In r²SCAN, a dopant whose valence differs from the replaced atom's began with a moment, and unless one is given lost it, or was lower without it. A hybrid's own relaxation, which wasn't run, might trap a carrier that this leaves free.", "site": "In site, beside 4 Sb", "point_group": "-43m", "keeps_the_site's_symmetry": true, "dopant's_move_ang": 0.0, "bonds_ang": ["Sb 2.792", "Sb 2.792", "Sb 2.792", "Sb 2.792"], "the_replaced_atom's_bonds_ang": ["Sb 2.824", "Sb 2.824", "Sb 2.824", "Sb 2.824"], "atoms_near_the_dopant_ang": ["Cd 0.000 0.000 0.000", "Sb 1.612 -1.612 -1.612", "Sb -1.612 1.612 -1.612", "Sb -1.612 -1.612 1.612", "Sb 1.612 1.612 1.612"]}, "lattice_strain": {"method": "r²SCAN in VASP 6.6.1 (our patched build): the doped cell's stress, less the undoped cell's and corrected for the plane waves' cutoff and the forces left on its atoms, over the host's stiffness. This is the strain that would free the cell, to first order, averaged over the dopant's orientations. It includes the free carriers' own effect. The bands below are at the undoped lattice, and the gap's further change is the undoped host's under this strain, in r²SCAN.", "known_error": "Against measured lattices, for 17 dopants in Si, Ge, diamond, GaAs, GaSb and two oxides, the median error in the strain over the dopants' density was 0.25 Å³, or 9%, with every sign right, which passed our check. In those oxides, Nb's in SrTiO₃ was 1% too large, and Sn's in In₂O₃ 37% too small. It has no layered host.", "mean_linear_strain_percent": -0.112, "linear_strain_over_the_dopants'_density_ang3": -1.25, "gap's_further_change_eV": 0.021}, "bands": {"method": "Each method is a self-consistent run in VASP 6.6.1 (our patched build) on the structure above, with a Gaussian smearing of 0.08 eV and no spin–orbit coupling. Our own script unfolds its orbitals by projecting them on the host's Bloch states. A doped cell's band edge is where most of the weight of the host's edge state has gone, so the dopant's own states may lie in the gap beyond it. Where the dopant splits degenerate states, an edge or valley is the mean of those that fold onto one k-point of the cell. Changes are from the same cell with no dopant, and an edge's own shift is against the mean potential at the cores of the host's atoms beyond the dopant's neighbours. A share on an atom is that of the weight within all the atoms' spheres. Carriers count as free where over half of their orbital (or 35%, if that gives a whole number of them) lies on the host's few states nearest the edge, or nearly all on its nearest dozen, and the edge itself holds some. Two filled orbitals that share one such state evenly count as one. The plane waves reach 330 eV, with the PAW files Cd_GW, In_d_GW and Sb_GW. The undoped host's Fermi surface for that many carriers comes from fine k-meshes of its primitive cell, in the same method, at 0 K, and gives the rigid bands' values. The unfolded band's shift and slope at 4 pairs of k-points then give the values with the dopant, and those with the same carriers in a uniform background in its place. Those points lie away from the array's Bragg planes, on HSE06's surface for the nearest of 0.5, 1, 2 or 3 carriers in the cell. An ordered array also slows an orbital just by mixing in the host's states that it folds nearby, as a random alloy wouldn't. So the slope is divided by that which the same mixture of up to 14 of the nearest would have in the rigid bands. The Fermi level and the edges keep the array's repulsion between those states, except among nearly level ones, whose mean is taken. The optical mass is ne²/ε₀ωp², with ωp unscreened, so a measured plasma edge lies lower by about √ε∞. It has no enhancement by phonons. None of these functionals has the carriers' dynamical screening, which narrows a real doped crystal's gap, and only the hybrid has part of their exchange. The absorption edge is the lowest vertical transition that the carriers don't block, whether or not it's allowed, with no excitons or band tails. The band that holds no carriers is taken to shift as its edge does. The array folds host states near the valence edge onto each other, and the dopant's self-consistent potential mixes them. The scattering potential is the root-mean-square matrix element between those that first become nearly level, about 0.27 eV from the edge and 0.68 Å⁻¹ apart, times the cell's volume. Where a second band is nearly level at the same wavevector, the mean includes the element with it too, which may be zero by symmetry. In the Born approximation the rate of scattering between them goes as its square. It isn't a mobility, and says nothing of scattering between other states. It's left out where the dopant mixes them strongly with further levels.", "known_error": "The masses missed our check against measured plasma energies: for 10 pairs of host and dopant, HSE06's median error was 32%, and the meta-GGAs' 19 to 34%. In HSE06, Mo in In₂O₃ got no mass, and counts as a miss. P in Ge was within 1%, Sn in In₂O₃ about 10% too light, C in GaAs 45% too heavy, and Nb in SrTiO₃ 65% too light. Two labs' masses for Al in ZnO themselves differ by a factor of 1.8. The rise of the absorption edge, or of the Fermi level over the valence edge, missed our check: for 10 donors in oxides and GaN, HSE06's was always above the measured one, by a median of 0.24 eV, or 82%, and the meta-GGAs' by 0.23 to 0.29 eV. It had the right order in 39 of the 41 pairs of one lab's samples that differ by over 0.05 eV. The gap's narrowing by carriers missed our check: for Si in β-Ga₂O₃ and Zn in GaAs, HSE06 gave only about 12% of that inferred from measurements, and the meta-GGAs about 5%. In our tests on F in ZnO and Al in Si, a cutoff of 620 eV with finer grids moved the meta-GGAs' change of gap, Fermi level and mass by at most 1%. For Al in 54 atoms of Si, a finer k-mesh moved HSE06's by 3%, 1% and under 1%. The array's shape matters. For 147 dopants in two shapes of cell, scaled to one concentration, r²SCAN's change of gap differed by a median of 0.012 eV (28% of it), and for one in ten by over 0.04 eV, or more than its own size. Between two shapes of cell, for 120 donors and acceptors in r²SCAN, the dopant's effect on the Fermi level differed by a median of 0.006 eV (2% of its depth), and for one in ten by over 0.04 eV (9%). Its effect on the mass differed by under 4% of the mass for nine in ten. ", "HSE06, a screened hybrid": {"k_mesh": "2×2×2, shifted off Γ", "spin": "It was run without spin.", "outcome": "Each dopant gives 1 free hole to the host's valence band, or 9.0×10²⁰ cm⁻³.", "undoped_gap_eV": 0.315, "gap_change_eV": 0.008, "conduction_edge": {"shift_eV": 0.117, "weight_kept_percent": 98, "on_the_dopant_percent": 2.1}, "valence_edge": {"shift_eV": 0.109, "weight_kept_percent": 98, "on_the_dopant_percent": 1.8}, "free_holes": {"with_the_dopant": {"fermi_level_below_the_valence_edge_eV": 0.303, "fermi_level_below_the_conduction_edge_eV": 0.625, "absorption_edge's_rise_eV": 0.585, "optical_mass_in_electron_masses": 0.386, "unscreened_plasma_energy_eV": 1.79}, "undoped_in_a_uniform_background": {"gap_change_eV": -0.018, "fermi_level_below_the_valence_edge_eV": 0.316, "absorption_edge's_rise_eV": 0.572, "optical_mass_in_electron_masses": 0.388, "unscreened_plasma_energy_eV": 1.79}, "undoped_with_rigid_bands": {"fermi_level_below_the_valence_edge_eV": 0.313, "absorption_edge's_rise_eV": 0.587, "optical_mass_in_electron_masses": 0.388, "unscreened_plasma_energy_eV": 1.79, "states_at_the_fermi_level_per_eV_cm3": 4.7e+21}}, "band_at_the_fermi_surface": {"slope_over_the_undoped_band's": 1.0, "at_each_pair_of_k_points": [1.0, 1.01, 1.0, 1.0], "with_only_the_seven_nearest_put_down_to_the_array": 1.0, "with_the_array's_own_slowing": 0.97, "weight_kept_percent": 91, "on_the_dopant_percent": 2.6, "mostly_in_its_shell": "p", "on_the_replaced_atom_when_undoped_percent": 1.3}, "scattering_potential_for_holes_eV_ang3": 72.0}, "r²SCAN, a meta-GGA": {"k_mesh": "6×6×6, shifted off Γ", "spin": "It was run without spin.", "outcome": "Each dopant gives 1 free hole to the host's valence band, or 9.0×10²⁰ cm⁻³.", "gap_change_eV": 0.026, "conduction_edge": {"shift_eV": 0.125, "weight_kept_percent": 98, "on_the_dopant_percent": 2.1}, "valence_edge": {"shift_eV": 0.099, "weight_kept_percent": 98, "on_the_dopant_percent": 2.0}, "free_holes": {"with_the_dopant": {"fermi_level_below_the_valence_edge_eV": 0.292, "fermi_level_below_the_conduction_edge_eV": 0.423, "absorption_edge's_rise_eV": 0.596, "optical_mass_in_electron_masses": 0.396, "unscreened_plasma_energy_eV": 1.77}, "undoped_in_a_uniform_background": {"gap_change_eV": 0.008, "fermi_level_below_the_valence_edge_eV": 0.305, "absorption_edge's_rise_eV": 0.591, "optical_mass_in_electron_masses": 0.398, "unscreened_plasma_energy_eV": 1.77}, "undoped_with_rigid_bands": {"fermi_level_below_the_valence_edge_eV": 0.307, "absorption_edge's_rise_eV": 0.585, "optical_mass_in_electron_masses": 0.394, "unscreened_plasma_energy_eV": 1.78, "states_at_the_fermi_level_per_eV_cm3": 4.8e+21}, "rigid_bands'_change_with_spin_orbit_coupling": {"fermi_level's_depth_eV": 0.196, "optical_mass_percent": 29}}, "band_at_the_fermi_surface": {"slope_over_the_undoped_band's": 1.0, "at_each_pair_of_k_points": [0.99, 1.0, 1.0, 1.0], "with_only_the_seven_nearest_put_down_to_the_array": 0.99, "with_the_array's_own_slowing": 0.96, "weight_kept_percent": 90, "on_the_dopant_percent": 2.8, "mostly_in_its_shell": "p", "on_the_replaced_atom_when_undoped_percent": 1.4}, "scattering_potential_for_holes_eV_ang3": 72.0}, "TASK, a meta-GGA made for band gaps": {"k_mesh": "6×6×6, shifted off Γ", "spin": "It was run without spin.", "outcome": "Each dopant gives 1 free hole to the host's valence band, or 9.0×10²⁰ cm⁻³.", "gap_change_eV": 0.031, "conduction_edge": {"shift_eV": 0.14, "weight_kept_percent": 98, "on_the_dopant_percent": 2.5}, "valence_edge": {"shift_eV": 0.109, "weight_kept_percent": 98, "on_the_dopant_percent": 2.1}, "free_holes": {"with_the_dopant": {"fermi_level_below_the_valence_edge_eV": 0.307, "fermi_level_below_the_conduction_edge_eV": 0.74, "absorption_edge's_rise_eV": 0.612, "optical_mass_in_electron_masses": 0.383, "unscreened_plasma_energy_eV": 1.8}, "undoped_in_a_uniform_background": {"gap_change_eV": 0.007, "fermi_level_below_the_valence_edge_eV": 0.322, "absorption_edge's_rise_eV": 0.604, "optical_mass_in_electron_masses": 0.385, "unscreened_plasma_energy_eV": 1.8}, "undoped_with_rigid_bands": {"fermi_level_below_the_valence_edge_eV": 0.324, "absorption_edge's_rise_eV": 0.599, "optical_mass_in_electron_masses": 0.382, "unscreened_plasma_energy_eV": 1.8, "states_at_the_fermi_level_per_eV_cm3": 4.6e+21}}, "band_at_the_fermi_surface": {"slope_over_the_undoped_band's": 1.0, "at_each_pair_of_k_points": [0.99, 1.0, 1.0, 1.0], "with_only_the_seven_nearest_put_down_to_the_array": 0.99, "with_the_array's_own_slowing": 0.96, "weight_kept_percent": 90, "on_the_dopant_percent": 3.0, "mostly_in_its_shell": "p", "on_the_replaced_atom_when_undoped_percent": 1.3}, "scattering_potential_for_holes_eV_ang3": 79.0}, "LAK, a meta-GGA made for gaps and bonding": {"k_mesh": "6×6×6, shifted off Γ", "spin": "It was run without spin.", "outcome": "Each dopant gives 1 free hole to the host's valence band, or 9.0×10²⁰ cm⁻³.", "gap_change_eV": 0.008, "conduction_edge": {"shift_eV": 0.116, "weight_kept_percent": 98, "on_the_dopant_percent": 2.2}, "valence_edge": {"shift_eV": 0.108, "weight_kept_percent": 98, "on_the_dopant_percent": 2.2}, "free_holes": {"with_the_dopant": {"fermi_level_below_the_valence_edge_eV": 0.288, "fermi_level_below_the_conduction_edge_eV": 0.643, "absorption_edge's_rise_eV": 0.56, "optical_mass_in_electron_masses": 0.4, "unscreened_plasma_energy_eV": 1.76}, "undoped_in_a_uniform_background": {"gap_change_eV": -0.004, "fermi_level_below_the_valence_edge_eV": 0.303, "absorption_edge's_rise_eV": 0.563, "optical_mass_in_electron_masses": 0.402, "unscreened_plasma_energy_eV": 1.76}, "undoped_with_rigid_bands": {"fermi_level_below_the_valence_edge_eV": 0.305, "absorption_edge's_rise_eV": 0.568, "optical_mass_in_electron_masses": 0.4, "unscreened_plasma_energy_eV": 1.76, "states_at_the_fermi_level_per_eV_cm3": 4.9e+21}}, "band_at_the_fermi_surface": {"slope_over_the_undoped_band's": 1.0, "at_each_pair_of_k_points": [0.99, 1.0, 1.0, 1.0], "with_only_the_seven_nearest_put_down_to_the_array": 0.99, "with_the_array's_own_slowing": 0.96, "weight_kept_percent": 89, "on_the_dopant_percent": 3.0, "mostly_in_its_shell": "p", "on_the_replaced_atom_when_undoped_percent": 1.4}, "scattering_potential_for_holes_eV_ang3": 77.0}}, "run_times": ["PBEsol relaxation of a doped cell in VASP, 6 runs (64 atoms): 268 to 726 s each on 8 vCPUs (AMD EPYC, Intel Xeon).", "r²SCAN relaxation of a doped cell in VASP, 2 runs (64 atoms): 449 to 4,370 s each on 32 vCPUs (AMD EPYC).", "r²SCAN relaxation of a doped cell in VASP (32 atoms): 439 s on 8 vCPUs (AMD EPYC).", "r²SCAN bands of the doped cell in VASP (32 atoms): 721 s on 16 vCPUs (AMD EPYC).", "r²SCAN stress of the doped cell in VASP (32 atoms): 1,008 s on 16 vCPUs (Intel Xeon).", "r²SCAN stress of the undoped cell in VASP (32 atoms): 1,117 s on 16 vCPUs (AMD EPYC).", "r²SCAN bands of the undoped cell in VASP (32 atoms): 770 s on 16 vCPUs (AMD EPYC).", "r²SCAN bands of the undoped cell with carriers in a uniform background in VASP (32 atoms): 733 s on 16 vCPUs (Intel Xeon).", "TASK bands of the doped cell in VASP (32 atoms): 854 s on 16 vCPUs (Intel Xeon).", "TASK bands of the undoped cell in VASP (32 atoms): 873 s on 16 vCPUs (AMD EPYC).", "TASK bands of the undoped cell with carriers in a uniform background in VASP (32 atoms): 780 s on 16 vCPUs (Intel Xeon).", "LAK bands of the doped cell in VASP (32 atoms): 922 s on 16 vCPUs (AMD EPYC).", "LAK bands of the undoped cell in VASP (32 atoms): 659 s on 16 vCPUs (AMD EPYC).", "LAK bands of the undoped cell with carriers in a uniform background in VASP (32 atoms): 879 s on 16 vCPUs (AMD EPYC).", "HSE06 bands of the doped cell in VASP (32 atoms): 2,050 s on 32 vCPUs (Intel Xeon).", "HSE06 bands of the undoped cell in VASP (32 atoms): 1,951 s on 32 vCPUs (AMD EPYC).", "HSE06 bands of the undoped cell with carriers in a uniform background in VASP (32 atoms): 1,694 s on 32 vCPUs (AMD EPYC)."]}